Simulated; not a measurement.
{"formula": "FeTiO3", "space_group": "P1", "property": "an error bar on a formation energy", "method": {"name": "BEEF-vdW's ensemble, starting from the crystal as relaxed in r²SCAN+U (U = 2.5 eV on Fe and 1.4 eV on Ti)", "program": "VASP 6.6.1", "settings": {"compare": "elements"}, "run_in": "BEEF-vdW", "as_run": ["Energies in BEEF-vdW, by VASP. Each spread is one standard deviation over its ensemble of functionals, with the structures and densities held.", "The crystal was relaxed again in BEEF-vdW, from its ground state's magnetic order, and its volume grew by 1.1%."], "by_quantity": ["formation energy: BEEF-vdW, with its ensemble's spread"], "in_general": "The crystal, its elements and competing phases are relaxed in BEEF-vdW, which has an ensemble of variants (Wellendorff et al., 2012). All variants are GGAs with the same dispersion, so their spread misses shared errors. Of our 124 nonmagnetic compounds, 65% had a measured enthalpy within one spread. BEEF-vdW's formation enthalpies averaged 0.18 eV per atom too shallow for insulators, 0.12 for carbides, nitrides and borides, and about right for intermetallics. VASP gives the energies, their parts, forces and stresses, and ASE makes the ensemble's members from the parts. Our own scripts step the structures to their minima, take differences between phases, and work out the members' spread and shares."}, "notes": ["Energies in BEEF-vdW, by VASP. Each spread is one standard deviation over its ensemble of functionals, with the structures and densities held.", "It wasn't set against any competing phase.", "All the ensemble's functionals are GGAs, so its spread leaves out what a U or exact exchange would do to d or f electrons with moments. Our 124 test compounds had no moments."], "values": {"formation_energy_in_BEEF-vdW_in_eV_per_atom": -2.238, "spread_of_the_formation_energy_over_BEEF-vdW's_ensemble_in_eV_per_atom": 0.273}, "structure": {"cell": {"a": 5.078, "b": 5.108, "c": 5.515, "alpha": 116.76, "beta": 90.01, "gamma": 119.75}, "sites": [["Fe", "1a", 0, 0, 0], ["Fe", "1a", 0.2949, 0.5789, 0.8706], ["Ti", "1a", 0.501, 0.9979, 0.497], ["Ti", "1a", 0.7912, 0.5811, 0.374], ["O", "1a", 0.0818, 0.7764, 0.1919], ["O", "1a", 0.2027, 0.8017, 0.6663], ["O", "1a", 0.426, 0.5145, 0.2059], ["O", "1a", 0.585, 0.4562, 0.6677], ["O", "1a", 0.6946, 0.1242, 0.2058], ["O", "1a", 0.8633, 0.0686, 0.6753]], "relaxed_in": "r²SCAN+U (U = 2.5 eV on Fe and 1.4 eV on Ti)", "starting_structure": "a measured one from the Crystallography Open Database"}, "notes_on_the_results": {"notes": ["The crystal was relaxed again in BEEF-vdW, from its ground state's magnetic order, and its volume grew by 1.1%.", "Formation energy: −2.238 eV per atom, with a spread of 0.273, from ferromagnetic bcc Fe (space group Im-3m), hcp Ti (space group P6_3/mmc) and O₂ molecules.", "BEEF-vdW is run without the Hubbard U that the ground state had on Fe and Ti, so a partly filled shell's gap may shrink or close."], "on_the_method": {"uncertainty_of_the_calculation": {"formation energy": "0.27 eV per atom"}}}, "run_times": {"this_calculation": ["VASP, BEEF-vdW single point, 2 runs (20 atoms, spin-polarised): 3.4 min (24 k-points, light settings) and 8.2 min (144 k-points) on 32 vCPUs.", "The learned potential PET-OMat, finite-difference Hessian to precondition DFT's relaxation, 2 runs (20 atoms): 12 to 16 s each on 4 vCPUs (Intel Xeon).", "VASP, BEEF-vdW relaxation, 2 runs (20 atoms, spin-polarised): 37 min (108 k-points, 4 steps) and 54 min (60 k-points, 8 steps) on 32 vCPUs (AMD EPYC).", "VASP, BEEF-vdW single point with its error ensemble (20 atoms, 108 k-points, spin-polarised): 12 min on 32 vCPUs (AMD EPYC).", "VASP, BEEF-vdW single point with its error ensemble, 3 runs: from 30 s (2 atoms, 3,888 k-points) to 4.4 min (2 atoms, 1 k-point, spin-polarised) on 16 vCPUs (AMD EPYC), summing to 5.5 min.", "Together these used 63 vCPU-hours."]}}